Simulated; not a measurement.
{"formula": "V2Co", "space_group": "P4_2/mnm", "property": "orbital make-up of the electronic states", "method": {"name": "r²SCAN, with Löwdin's projections of the states", "program": "our DFT code", "known_error": "In our tests on 61 crystals, our DFT code and VASP agreed within 0.05 eV on a centre and 1 point on a share nine times in ten, but another choice of orbitals often changes a share by 10 to 60% of itself, and typically moves a centre by 0.1 eV, or by 0.3 for an early metal's d and 0.7 for a metal's p."}, "notes": ["Our DFT code projects the states on free atoms' orbitals, made orthogonal by Löwdin's method, and our own script averages over energy, so counts and shares are approximate.", "A shell's centre is the mean energy of the middle 80% of its filled states, over all its element's atoms, and its marks are the means around their 10% and 90% points. Its count includes its share of the bonds, so a formally empty shell has one too.", "Energies are from the Fermi level, and states are counted down to −12 eV, or −17 for V 3d. A shell may have gaps between its marks, so its centre is a mean and needn't be a level. Weight in a distant band can pull a mark far out, and the centre too.", "Densities of states are of both spins, and are converged to about 5%, except beside narrow peaks and in dips. Those at the Fermi level are averaged over about 0.1 eV, so beside a steep edge they take in its tail.", "The rest of the states lies in shells that aren't named, such as most elements' outer s, or in no orbital, as between the atoms. Most metals' empty p shells aren't projected on, so their neighbours' counts and shares take in part of that weight.", "The remaining notes are on the crystal's structure and ground state.", "r²SCAN puts the magnetic metals Cr, Fe and Co too low in energy beside many of their compounds, so one that has been made can seem unstable, most of all where that element is among its competing phases."], "caution": "The crystal's structure or ground state is in some doubt; see the notes after the results.", "structure": {"cell": {"a": 8.887, "c": 4.58}, "sites": [["V", "4f", 0.393, 0.393, 0], ["V", "8i", 0.1262, 0.4641, 0], ["V", "8j", 0.1796, 0.1796, 0.2522], ["Co", "2a", 0, 0, 0], ["Co", "8i", 0.0685, 0.7429, 0]], "relaxed_in": "r²SCAN", "starting_structure": "a calculated one from the Open Quantum Materials Database"}, "values": {"filled_shells": {"V 3d": {"electrons_per_atom": 4.0, "centre_eV": -1.85, "lower_mark_eV": -3.9, "upper_mark_eV": -0.4}, "Co 3d": {"electrons_per_atom": 7.8, "centre_eV": -2.44, "lower_mark_eV": -4.0, "upper_mark_eV": -0.8}}, "states_at_the_fermi_level_per_eV_per_atom": 0.95, "mean_states_per_eV_per_atom_in_ranges_from_the_fermi_level": {"−1.5 to 0 eV": 1.25, "−0.3 to 0 eV": 0.91, "0 to 0.3 eV": 0.98, "0 to 1.5 eV": 1.15}, "shares_at_the_fermi_level_percent": {"V 3d": 65, "Co 3d": 27, "the rest": 9}, "states_at_the_fermi_level_per_eV_per_atom_of_its_element": {"V 3d": 0.92, "Co 3d": 0.76}}, "ground_state": {"method": "r²SCAN", "program": "our DFT code", "energy_above_hull_meV_per_atom": 27, "magnetic_order": "antiferromagnetic"}, "notes_on_the_results": {"notes": ["Within 1.5 eV of the Fermi level the density of states, per eV and atom and averaged over about 0.1 eV, is highest (1.71) at the lower end of that range. Within 1.5 eV of the Fermi level it is lowest (0.87) at −0.20 eV.", "The remaining notes are on the crystal's structure and ground state.", "DFT often gives a metal weak moments that the real one lacks, so this one's may not be real."]}, "run_times": {"this_property": ["Our DFT code, r²SCAN single point with density of states (30 atoms, 128 k-points, 896-point k-mesh for the density of states, spin-polarised): 21 min on 16 vCPUs (Intel Xeon)."]}}